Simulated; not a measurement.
{"formula": "USnO", "space_group": "P4/nmm", "property": "magnetic ordering temperature, exchange couplings and magnons", "method": {"name": "r²SCAN linear response, with a classical Monte Carlo", "program": "The DFT code and UppASD 6.0.2", "known_error": "Our tests had too few crystals with such spins to give its error, but a weak ferromagnet's temperature can be over ten times too high."}, "notes": ["These values belong to the calculated collinear order, which may well not be the real one, and another order would have others.", "The spins are turned slightly, with all the electrons free to relax, and the energy is mapped on E = −Σ J e·e over pairs of unit vectors, so a positive J favours parallel spins.", "The response is on a k-mesh of 240 points, with 252 empty bands and a smearing of 0.1 eV.", "The Curie–Weiss temperature is much rougher than an ordering temperature, and can have the wrong sign where couplings compete.", "The remaining notes are on the crystal's structure and ground state.", "A partly filled 5f shell has several states in r²SCAN, and a calculation can end in one that is up to 0.1 eV per atom above the lowest, with another gap and another ranking of the magnetic orders. In our tests, r²SCAN's volumes for metals with moments on uranium ran from 4% too small to 7% too large.", "DFT can miss strong correlation in the 5f bands of uranium, so the real states at the Fermi level may be quite different.", "Without a U, r²SCAN can turn an insulating oxide or halide with moments into a metal.", "r²SCAN can give a metal moments that are too large, or that the real one lacks, and can choose the wrong order."], "caution": "Some of these results are doubtful; see the notes after them.", "structure": {"origin_choice": 2, "cell": {"a": 3.994, "c": 7.888}, "sites": [["U", "2c", 0.25, 0.25, 0.1544], ["Sn", "2c", 0.25, 0.25, 0.5777], ["O", "2a", 0.75, 0.25, 0]], "relaxed_in": "r²SCAN", "starting_structure": "a calculated one from the Alexandria database"}, "values": {"curie_temperature_K": null}, "ground_state": {"method": "r²SCAN", "program": "dft", "energy_above_hull_meV_per_atom": 31, "magnetic_order": "ferromagnetic", "kind_of_order_is_decided_in_this_method": false}, "notes_on_the_results": {"notes": ["Because of the f moments of U, none of the figures below is given as a value.", "An oxide or a halide without a gap is often a false metal, whose couplings can be far from the real crystal's.", "In this calculation it is a metal. Its spins are U 2.75 μB, with what they induce around them. Spin–orbit coupling is left out, and the functional describes the f moments of U badly, so what follows may be far from the truth.", "The chief couplings in meV, each with the first atom's number of such neighbours: U–U +9.0 (2 at 3.73 Å), +4.8 (2 at 3.73 Å), +4.6 (4 at 3.99 Å), +2.0 (2 at 5.65 Å), +1.2 (2 at 5.65 Å), +1.5 to +2.5 (4 at 6.14 Å), +0.5 to +1.5 (8 at 8.34 Å), +3.3 (2 at 10.07 Å), +2.4 (2 at 10.07 Å).", "All of one atom's couplings add up to: U +78.5 meV. The model fades them out between 7 and 14 Å, and each sum is of the faded ones, though the chief couplings are given whole. Pairs that the crystal's symmetry relates have different couplings in this order, which no Heisenberg model on a rigid lattice would give. One cause may be that the order strains the cell, so that the pairs' lengths differ from those listed by up to 0.04 Å. The couplings are therefore averaged for all but the magnons, and then add up to: U +78.5 meV.", "In the model this order is stable against every small turn, so no spiral, canting or other order lies lower.", "In a classical Monte Carlo (UppASD) it orders at 260 K, against 304 K in mean field. The Curie–Weiss temperature is +304 K.", "Magnons, by UppASD's linear spin-wave theory without anisotropy: their band is 75 meV wide, and the stiffness D of ħω = Dq² is 310 meV Å², the geometric mean of three principal values that run from 270 to 370. That is an exchange stiffness A of 5.4 pJ/m. The higher magnons would be broadened by the electrons' spin flips.", "The remaining notes are on the crystal's structure and ground state.", "The ground state's moments on uranium are the spins alone, without the orbital moments that spin–orbit coupling brings. The real moments on uranium, and their order, may be quite different, and in many such metals they vanish.", "The magnetic order is undecided, since an order that lay near or below parallel spins in rougher runs has no final run on this structure.", "A distortion to a lower symmetry shifts atoms by up to 0.03 Å, which is averaged out in the structure that is given.", "Spin–orbit coupling takes the ground state's density of states at the Fermi level from 0.51 to 0.63 per eV per atom."]}, "run_times": {"this_property": ["r²SCAN single point (24 atoms, 36 k-points, spin-polarised, light settings): 33 s on 16 vCPUs (Intel Xeon).", "r²SCAN single point with exchange couplings, with its SCF unconverged, 2 runs (24 atoms, 240 k-points, spin-polarised): 17 to 20 min each on 32 vCPUs (Intel Xeon).", "r²SCAN single point with exchange couplings (24 atoms, 240 k-points, spin-polarised): 4.8 h on 32 vCPUs (Intel Xeon).", "UppASD, classical Heisenberg Monte Carlo temperature scan with the model's ground state and spin waves (8 spins and 680 couplings per cell, supercells of some thousands of spins): 26 s on 16 vCPUs (AMD EPYC).", "Together these used 175 vCPU-hours."]}}